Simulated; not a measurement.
{"series": "A free film of wurtzite (P6₃mc) GaN with (0001) faces, 6 layers of cations thick, in a 2×2 cell, at its crystal's own lattice", "what_changes": "what cancels the polarisation's bound charge", "about": "These values are gathered from the members' own records, and the series may have further members that aren't given here. A pair of members is compared in the methods that have both. The methods disagree on it if two put it in opposite orders, each by more than any stated margin, and it's otherwise too close to tell if one is within that margin. Signs are counted likewise. A percentage is null where the mean size is within the margin. Agreement between methods doesn't show that they're right.", "quantities": [{"quantity": "the film's energy over the compound's usual crystal, against free HCl at 0 K, in meV per cation", "methods_and_checks": ["Single points, in VASP unless another code is named, on r²SCAN+rVV10 structures that the learned potential PET-MAD searched, at 0 K with static nuclei. One-shot HSE06 is HSE06's energy and levels on r²SCAN+rVV10's orbitals, without self-consistency. It hasn't been checked against measurements. A search with twice the effort, from another seed, found a lower form, by over 0.02 J/m², in 3 of 34 films with an ending or moved ions that keep their phase. The largest gain was 0.09 J/m², or 8% of their mean surface energy. The records give the forms so found, but a film with no such start may have missed as much."], "members": [{"member": "1 × (Cl⁻ added on the polarisation's positive face and H⁺ added on its negative one)", "note": "A film that we count as having left this phase is 0.37 J/m² lower in r²SCAN+rVV10. Its faces have over 11 μC/cm² of uncancelled charge. The gap of the film is closed in r²SCAN+rVV10, so electrons may have moved between its faces or into empty states. Its k-mesh is then too coarse, so its energies and the vacuum's step are unsure, and no band edge is given. A triplet of the film lies 0.48 eV lower in r²SCAN+rVV10. The values are those without spin. Any faces with which it leaves its phase are passed over, so its faces needn't be those that it has at other thicknesses.", "r²SCAN+rVV10": 396.4, "r²SCAN": 362.8, "PBEsol": 340.8, "LDA": 356.1}, {"member": "2 × (Cl⁻ added on the polarisation's positive face and H⁺ added on its negative one)", "note": "Its faces have over 11 μC/cm² of uncancelled charge. The gap of the film is closed in r²SCAN+rVV10, so electrons may have moved between its faces or into empty states. Its k-mesh is then too coarse, so its energies and the vacuum's step are unsure, and no band edge is given.", "r²SCAN+rVV10": 170.3, "r²SCAN": 145.0, "PBEsol": 135.0, "LDA": 136.1}, {"member": "3 × (Cl⁻ added on the polarisation's positive face and H⁺ added on its negative one)", "r²SCAN+rVV10": 2.1, "r²SCAN": -14.4, "PBEsol": -11.9, "LDA": -22.3, "one-shot HSE06": -10.2}, {"member": "4 × (Cl⁻ added on the polarisation's positive face and H⁺ added on its negative one)", "note": "Its faces have over 11 μC/cm² of uncancelled charge. The relaxation of the film didn't fully settle, and a force of 0.03 eV/Å is left. The gap of the film is closed in r²SCAN+rVV10, so electrons may have moved between its faces or into empty states. Its k-mesh is then too coarse, so its energies and the vacuum's step are unsure, and no band edge is given.", "r²SCAN+rVV10": 37.7, "r²SCAN": 31.7, "PBEsol": 19.8, "LDA": -13.1}], "agreement": {"margin": 3.0, "all methods": {"on_each_member's_sign": {"agree": 2, "disagree": 1, "too_close_to_tell": 1}, "on_each_pair's_order": {"agree": 6, "disagree": 0}}, "r²SCAN against r²SCAN+rVV10": {"on_each_member's_sign": {"agree": 3, "disagree": 0, "too_close_to_tell": 1}, "on_each_pair's_order": {"agree": 6, "disagree": 0}, "mean_difference": -20.3, "mean_absolute_difference_as_percent_of_the_mean_size": 13.4, "mean_absolute_difference_in_changes_between_members_as_percent_of_their_mean_size": 7.0}, "PBEsol against r²SCAN+rVV10": {"on_each_member's_sign": {"agree": 3, "disagree": 0, "too_close_to_tell": 1}, "on_each_pair's_order": {"agree": 6, "disagree": 0}, "mean_difference": -30.7, "mean_absolute_difference_as_percent_of_the_mean_size": 20.2, "mean_absolute_difference_in_changes_between_members_as_percent_of_their_mean_size": 10.8}, "LDA against r²SCAN+rVV10": {"on_each_member's_sign": {"agree": 2, "disagree": 1, "too_close_to_tell": 1}, "on_each_pair's_order": {"agree": 6, "disagree": 0}, "mean_difference": -37.4, "mean_absolute_difference_as_percent_of_the_mean_size": 24.7, "mean_absolute_difference_in_changes_between_members_as_percent_of_their_mean_size": 6.5}}}, {"quantity": "the film's gap, in eV", "methods_and_checks": [{"for": ["1 × (Cl⁻ added on the polarisation's positive face and H⁺ added on its negative one)", "1 × (F⁻ added on the polarisation's positive face and H⁺ added on its negative one)", "1 × (NH2⁻ added on the polarisation's positive face and H⁺ added on its negative one)", "1 × (OH⁻ added on the polarisation's positive face and H⁺ added on its negative one)", "2 × (Cl⁻ added on the polarisation's positive face and H⁺ added on its negative one)", "2 × (F⁻ added on the polarisation's positive face and H⁺ added on its negative one)", "2 × (NH2⁻ added on the polarisation's positive face and H⁺ added on its negative one)", "2 × (OH⁻ added on the polarisation's positive face and H⁺ added on its negative one)", "3 × (Cl⁻ added on the polarisation's positive face and H⁺ added on its negative one)", "3 × (F⁻ added on the polarisation's positive face and H⁺ added on its negative one)", "3 × (NH2⁻ added on the polarisation's positive face and H⁺ added on its negative one)", "3 × (OH⁻ added on the polarisation's positive face and H⁺ added on its negative one)", "4 × (Cl⁻ added on the polarisation's positive face and H⁺ added on its negative one)", "4 × (F⁻ added on the polarisation's positive face and H⁺ added on its negative one)", "4 × (NH2⁻ added on the polarisation's positive face and H⁺ added on its negative one)", "4 × (OH⁻ added on the polarisation's positive face and H⁺ added on its negative one)"], "about": "Single points, in VASP unless another code is named, on r²SCAN+rVV10 structures that the learned potential PET-MAD searched, at 0 K with static nuclei. One-shot HSE06 is HSE06's energy and levels on r²SCAN+rVV10's orbitals, without self-consistency. The crystals' ionisation energies in HSE06, one-shot or self-consistent, against 9 from photoemission on oxides and GaN: 7% off on average (our mark is 10%), and 3 are too large in size; the changes between them are 71% off (mark 50%), and 24 of 27 go the right way. This missed our marks. A search with twice the effort, from another seed, found a lower form, by over 0.02 J/m², in 3 of 34 films with an ending or moved ions that keep their phase. The largest gain was 0.09 J/m², or 8% of their mean surface energy. The records give the forms so found, but a film with no such start may have missed as much. With hydrogen on the faces, the levels depend on which of several nearly tied arrangements is lowest. In 33 of our first 94 watered films with several forms, those within 0.1 eV of each other differed by over 0.5 eV in the vacuum's step, and by up to 1.9 eV, or 30% of an ionisation energy. One-shot gaps are wider than self-consistent ones by 10% in TiO2, 32% in CeO2, and within 5% of them in our other compounds that had both."}, {"for": ["1 × (N³⁻ added on the polarisation's positive face and N³⁻ taken off on its negative one)"], "about": "Single points, in VASP unless another code is named, on r²SCAN+rVV10 structures that the learned potential PET-MAD searched, at 0 K with static nuclei. One-shot HSE06 is HSE06's energy and levels on r²SCAN+rVV10's orbitals, without self-consistency. The crystals' ionisation energies in HSE06, one-shot or self-consistent, against 9 from photoemission on oxides and GaN: 7% off on average (our mark is 10%), and 3 are too large in size; the changes between them are 71% off (mark 50%), and 24 of 27 go the right way. This missed our marks. A search with twice the effort, from another seed, found a lower form, by over 0.02 J/m², in 3 of 34 films with an ending or moved ions that keep their phase. The largest gain was 0.09 J/m², or 8% of their mean surface energy. The records give the forms so found, but a film with no such start may have missed as much. One-shot gaps are wider than self-consistent ones by 10% in TiO2, 32% in CeO2, and within 5% of them in our other compounds that had both."}], "members": [{"member": "1 × (Cl⁻ added on the polarisation's positive face and H⁺ added on its negative one)", "note": "A film that we count as having left this phase is 0.37 J/m² lower in r²SCAN+rVV10. Its faces have over 11 μC/cm² of uncancelled charge. The gap of the film is closed in r²SCAN+rVV10, so electrons may have moved between its faces or into empty states. Its k-mesh is then too coarse, so its energies and the vacuum's step are unsure, and no band edge is given. A triplet of the film lies 0.48 eV lower in r²SCAN+rVV10. The values are those without spin. Any faces with which it leaves its phase are passed over, so its faces needn't be those that it has at other thicknesses."}, {"member": "1 × (F⁻ added on the polarisation's positive face and H⁺ added on its negative one)", "note": "A film that we count as having left this phase is 0.36 J/m² lower in r²SCAN+rVV10. Its faces have over 11 μC/cm² of uncancelled charge. The relaxation of the film didn't fully settle, and a force of 0.02 eV/Å is left. The gap of the film is closed in r²SCAN+rVV10, so electrons may have moved between its faces or into empty states. Its k-mesh is then too coarse, so its energies and the vacuum's step are unsure, and no band edge is given. A triplet of the film lies 0.47 eV lower in r²SCAN+rVV10. The values are those without spin. Any faces with which it leaves its phase are passed over, so its faces needn't be those that it has at other thicknesses."}, {"member": "1 × (NH2⁻ added on the polarisation's positive face and H⁺ added on its negative one)", "note": "A film that we count as having left this phase is 0.28 J/m² lower in r²SCAN+rVV10. Its faces have over 11 μC/cm² of uncancelled charge. The gap of the film is closed in r²SCAN+rVV10, so electrons may have moved between its faces or into empty states. Its k-mesh is then too coarse, so its energies and the vacuum's step are unsure, and no band edge is given. A triplet of the film lies 0.46 eV lower in r²SCAN+rVV10. The values are those without spin. Any faces with which it leaves its phase are passed over, so its faces needn't be those that it has at other thicknesses."}, {"member": "1 × (N³⁻ added on the polarisation's positive face and N³⁻ taken off on its negative one)", "note": "The gap of the film is closed in r²SCAN+rVV10, so electrons may have moved between its faces or into empty states. Its k-mesh is then too coarse, so its energies and the vacuum's step are unsure, and no band edge is given."}, {"member": "1 × (OH⁻ added on the polarisation's positive face and H⁺ added on its negative one)", "note": "A film that we count as having left this phase is 0.36 J/m² lower in r²SCAN+rVV10. Its faces have over 11 μC/cm² of uncancelled charge. The gap of the film is closed in r²SCAN+rVV10, so electrons may have moved between its faces or into empty states. Its k-mesh is then too coarse, so its energies and the vacuum's step are unsure, and no band edge is given. A triplet of the film lies 0.46 eV lower in r²SCAN+rVV10. The values are those without spin. Any faces with which it leaves its phase are passed over, so its faces needn't be those that it has at other thicknesses."}, {"member": "2 × (Cl⁻ added on the polarisation's positive face and H⁺ added on its negative one)", "note": "Its faces have over 11 μC/cm² of uncancelled charge. The gap of the film is closed in r²SCAN+rVV10, so electrons may have moved between its faces or into empty states. Its k-mesh is then too coarse, so its energies and the vacuum's step are unsure, and no band edge is given."}, {"member": "2 × (F⁻ added on the polarisation's positive face and H⁺ added on its negative one)", "note": "Its faces have over 11 μC/cm² of uncancelled charge. The gap of the film is closed in r²SCAN+rVV10, so electrons may have moved between its faces or into empty states. Its k-mesh is then too coarse, so its energies and the vacuum's step are unsure, and no band edge is given."}, {"member": "2 × (NH2⁻ added on the polarisation's positive face and H⁺ added on its negative one)", "note": "Its faces have over 11 μC/cm² of uncancelled charge. The gap of the film is closed in r²SCAN+rVV10, so electrons may have moved between its faces or into empty states. Its k-mesh is then too coarse, so its energies and the vacuum's step are unsure, and no band edge is given."}, {"member": "2 × (OH⁻ added on the polarisation's positive face and H⁺ added on its negative one)", "note": "Its faces have over 11 μC/cm² of uncancelled charge. The gap of the film is closed in r²SCAN+rVV10, so electrons may have moved between its faces or into empty states. Its k-mesh is then too coarse, so its energies and the vacuum's step are unsure, and no band edge is given."}, {"member": "3 × (Cl⁻ added on the polarisation's positive face and H⁺ added on its negative one)", "r²SCAN+rVV10": 2.39, "one-shot HSE06": 3.24}, {"member": "3 × (F⁻ added on the polarisation's positive face and H⁺ added on its negative one)", "r²SCAN+rVV10": 2.32, "one-shot HSE06": 3.17}, {"member": "3 × (NH2⁻ added on the polarisation's positive face and H⁺ added on its negative one)", "r²SCAN+rVV10": 2.32, "one-shot HSE06": 3.18}, {"member": "3 × (OH⁻ added on the polarisation's positive face and H⁺ added on its negative one)", "r²SCAN+rVV10": 2.24, "one-shot HSE06": 3.1}, {"member": "4 × (Cl⁻ added on the polarisation's positive face and H⁺ added on its negative one)", "note": "Its faces have over 11 μC/cm² of uncancelled charge. The relaxation of the film didn't fully settle, and a force of 0.03 eV/Å is left. The gap of the film is closed in r²SCAN+rVV10, so electrons may have moved between its faces or into empty states. Its k-mesh is then too coarse, so its energies and the vacuum's step are unsure, and no band edge is given."}, {"member": "4 × (F⁻ added on the polarisation's positive face and H⁺ added on its negative one)", "note": "Its faces have over 11 μC/cm² of uncancelled charge. The relaxation of the film didn't fully settle, and a force of 0.03 eV/Å is left. The gap of the film is closed in r²SCAN+rVV10, so electrons may have moved between its faces or into empty states. Its k-mesh is then too coarse, so its energies and the vacuum's step are unsure, and no band edge is given."}, {"member": "4 × (NH2⁻ added on the polarisation's positive face and H⁺ added on its negative one)", "note": "Its faces have over 11 μC/cm² of uncancelled charge. The gap of the film is closed in r²SCAN+rVV10, so electrons may have moved between its faces or into empty states. Its k-mesh is then too coarse, so its energies and the vacuum's step are unsure, and no band edge is given."}, {"member": "4 × (OH⁻ added on the polarisation's positive face and H⁺ added on its negative one)", "note": "Its faces have over 11 μC/cm² of uncancelled charge. The relaxation of the film didn't fully settle, and a force of 0.02 eV/Å is left. The gap of the film is closed in r²SCAN+rVV10, so electrons may have moved between its faces or into empty states. Its k-mesh is then too coarse, so its energies and the vacuum's step are unsure, and no band edge is given."}], "agreement": {"margin": 0.05, "one-shot HSE06 against r²SCAN+rVV10": {"on_each_member's_sign": {"agree": 4, "disagree": 0}, "on_each_pair's_order": {"agree": 5, "disagree": 0, "too_close_to_tell": 1}, "mean_difference": 0.855, "mean_absolute_difference_as_percent_of_the_mean_size": 36.9, "mean_absolute_difference_in_changes_between_members_as_percent_of_their_mean_size": 8.9}}}, {"quantity": "the crystal's ionisation energy through the film's faces, as their mean, in eV", "methods_and_checks": [{"for": ["1 × (Cl⁻ added on the polarisation's positive face and H⁺ added on its negative one)", "1 × (F⁻ added on the polarisation's positive face and H⁺ added on its negative one)", "1 × (NH2⁻ added on the polarisation's positive face and H⁺ added on its negative one)", "1 × (OH⁻ added on the polarisation's positive face and H⁺ added on its negative one)", "2 × (Cl⁻ added on the polarisation's positive face and H⁺ added on its negative one)", "2 × (F⁻ added on the polarisation's positive face and H⁺ added on its negative one)", "2 × (NH2⁻ added on the polarisation's positive face and H⁺ added on its negative one)", "2 × (OH⁻ added on the polarisation's positive face and H⁺ added on its negative one)", "3 × (Cl⁻ added on the polarisation's positive face and H⁺ added on its negative one)", "3 × (F⁻ added on the polarisation's positive face and H⁺ added on its negative one)", "3 × (NH2⁻ added on the polarisation's positive face and H⁺ added on its negative one)", "3 × (OH⁻ added on the polarisation's positive face and H⁺ added on its negative one)", "4 × (Cl⁻ added on the polarisation's positive face and H⁺ added on its negative one)", "4 × (F⁻ added on the polarisation's positive face and H⁺ added on its negative one)", "4 × (NH2⁻ added on the polarisation's positive face and H⁺ added on its negative one)", "4 × (OH⁻ added on the polarisation's positive face and H⁺ added on its negative one)"], "about": "Single points, in VASP unless another code is named, on r²SCAN+rVV10 structures that the learned potential PET-MAD searched, at 0 K with static nuclei. One-shot HSE06 is HSE06's energy and levels on r²SCAN+rVV10's orbitals, without self-consistency. The crystals' ionisation energies in HSE06, one-shot or self-consistent, against 9 from photoemission on oxides and GaN: 7% off on average (our mark is 10%), and 3 are too large in size; the changes between them are 71% off (mark 50%), and 24 of 27 go the right way. This missed our marks. A search with twice the effort, from another seed, found a lower form, by over 0.02 J/m², in 3 of 34 films with an ending or moved ions that keep their phase. The largest gain was 0.09 J/m², or 8% of their mean surface energy. The records give the forms so found, but a film with no such start may have missed as much. With hydrogen on the faces, the levels depend on which of several nearly tied arrangements is lowest. In 33 of our first 94 watered films with several forms, those within 0.1 eV of each other differed by over 0.5 eV in the vacuum's step, and by up to 1.9 eV, or 30% of an ionisation energy. One-shot gaps are wider than self-consistent ones by 10% in TiO2, 32% in CeO2, and within 5% of them in our other compounds that had both."}, {"for": ["1 × (N³⁻ added on the polarisation's positive face and N³⁻ taken off on its negative one)"], "about": "Single points, in VASP unless another code is named, on r²SCAN+rVV10 structures that the learned potential PET-MAD searched, at 0 K with static nuclei. One-shot HSE06 is HSE06's energy and levels on r²SCAN+rVV10's orbitals, without self-consistency. The crystals' ionisation energies in HSE06, one-shot or self-consistent, against 9 from photoemission on oxides and GaN: 7% off on average (our mark is 10%), and 3 are too large in size; the changes between them are 71% off (mark 50%), and 24 of 27 go the right way. This missed our marks. A search with twice the effort, from another seed, found a lower form, by over 0.02 J/m², in 3 of 34 films with an ending or moved ions that keep their phase. The largest gain was 0.09 J/m², or 8% of their mean surface energy. The records give the forms so found, but a film with no such start may have missed as much. One-shot gaps are wider than self-consistent ones by 10% in TiO2, 32% in CeO2, and within 5% of them in our other compounds that had both."}], "members": [{"member": "1 × (Cl⁻ added on the polarisation's positive face and H⁺ added on its negative one)", "note": "A film that we count as having left this phase is 0.37 J/m² lower in r²SCAN+rVV10. Its faces have over 11 μC/cm² of uncancelled charge. The gap of the film is closed in r²SCAN+rVV10, so electrons may have moved between its faces or into empty states. Its k-mesh is then too coarse, so its energies and the vacuum's step are unsure, and no band edge is given. A triplet of the film lies 0.48 eV lower in r²SCAN+rVV10. The values are those without spin. Any faces with which it leaves its phase are passed over, so its faces needn't be those that it has at other thicknesses."}, {"member": "1 × (F⁻ added on the polarisation's positive face and H⁺ added on its negative one)", "note": "A film that we count as having left this phase is 0.36 J/m² lower in r²SCAN+rVV10. Its faces have over 11 μC/cm² of uncancelled charge. The relaxation of the film didn't fully settle, and a force of 0.02 eV/Å is left. The gap of the film is closed in r²SCAN+rVV10, so electrons may have moved between its faces or into empty states. Its k-mesh is then too coarse, so its energies and the vacuum's step are unsure, and no band edge is given. A triplet of the film lies 0.47 eV lower in r²SCAN+rVV10. The values are those without spin. Any faces with which it leaves its phase are passed over, so its faces needn't be those that it has at other thicknesses."}, {"member": "1 × (NH2⁻ added on the polarisation's positive face and H⁺ added on its negative one)", "note": "A film that we count as having left this phase is 0.28 J/m² lower in r²SCAN+rVV10. Its faces have over 11 μC/cm² of uncancelled charge. The gap of the film is closed in r²SCAN+rVV10, so electrons may have moved between its faces or into empty states. Its k-mesh is then too coarse, so its energies and the vacuum's step are unsure, and no band edge is given. A triplet of the film lies 0.46 eV lower in r²SCAN+rVV10. The values are those without spin. Any faces with which it leaves its phase are passed over, so its faces needn't be those that it has at other thicknesses."}, {"member": "1 × (N³⁻ added on the polarisation's positive face and N³⁻ taken off on its negative one)", "note": "The gap of the film is closed in r²SCAN+rVV10, so electrons may have moved between its faces or into empty states. Its k-mesh is then too coarse, so its energies and the vacuum's step are unsure, and no band edge is given."}, {"member": "1 × (OH⁻ added on the polarisation's positive face and H⁺ added on its negative one)", "note": "A film that we count as having left this phase is 0.36 J/m² lower in r²SCAN+rVV10. Its faces have over 11 μC/cm² of uncancelled charge. The gap of the film is closed in r²SCAN+rVV10, so electrons may have moved between its faces or into empty states. Its k-mesh is then too coarse, so its energies and the vacuum's step are unsure, and no band edge is given. A triplet of the film lies 0.46 eV lower in r²SCAN+rVV10. The values are those without spin. Any faces with which it leaves its phase are passed over, so its faces needn't be those that it has at other thicknesses."}, {"member": "2 × (Cl⁻ added on the polarisation's positive face and H⁺ added on its negative one)", "note": "Its faces have over 11 μC/cm² of uncancelled charge. The gap of the film is closed in r²SCAN+rVV10, so electrons may have moved between its faces or into empty states. Its k-mesh is then too coarse, so its energies and the vacuum's step are unsure, and no band edge is given."}, {"member": "2 × (F⁻ added on the polarisation's positive face and H⁺ added on its negative one)", "note": "Its faces have over 11 μC/cm² of uncancelled charge. The gap of the film is closed in r²SCAN+rVV10, so electrons may have moved between its faces or into empty states. Its k-mesh is then too coarse, so its energies and the vacuum's step are unsure, and no band edge is given."}, {"member": "2 × (NH2⁻ added on the polarisation's positive face and H⁺ added on its negative one)", "note": "Its faces have over 11 μC/cm² of uncancelled charge. The gap of the film is closed in r²SCAN+rVV10, so electrons may have moved between its faces or into empty states. Its k-mesh is then too coarse, so its energies and the vacuum's step are unsure, and no band edge is given."}, {"member": "2 × (OH⁻ added on the polarisation's positive face and H⁺ added on its negative one)", "note": "Its faces have over 11 μC/cm² of uncancelled charge. The gap of the film is closed in r²SCAN+rVV10, so electrons may have moved between its faces or into empty states. Its k-mesh is then too coarse, so its energies and the vacuum's step are unsure, and no band edge is given."}, {"member": "3 × (Cl⁻ added on the polarisation's positive face and H⁺ added on its negative one)", "r²SCAN+rVV10": 6.12, "one-shot HSE06": 6.67}, {"member": "3 × (F⁻ added on the polarisation's positive face and H⁺ added on its negative one)", "r²SCAN+rVV10": 5.96, "one-shot HSE06": 6.5}, {"member": "3 × (NH2⁻ added on the polarisation's positive face and H⁺ added on its negative one)", "r²SCAN+rVV10": 4.98, "one-shot HSE06": 5.53}, {"member": "3 × (OH⁻ added on the polarisation's positive face and H⁺ added on its negative one)", "r²SCAN+rVV10": 4.7, "one-shot HSE06": 5.25}, {"member": "4 × (Cl⁻ added on the polarisation's positive face and H⁺ added on its negative one)", "note": "Its faces have over 11 μC/cm² of uncancelled charge. The relaxation of the film didn't fully settle, and a force of 0.03 eV/Å is left. The gap of the film is closed in r²SCAN+rVV10, so electrons may have moved between its faces or into empty states. Its k-mesh is then too coarse, so its energies and the vacuum's step are unsure, and no band edge is given."}, {"member": "4 × (F⁻ added on the polarisation's positive face and H⁺ added on its negative one)", "note": "Its faces have over 11 μC/cm² of uncancelled charge. The relaxation of the film didn't fully settle, and a force of 0.03 eV/Å is left. The gap of the film is closed in r²SCAN+rVV10, so electrons may have moved between its faces or into empty states. Its k-mesh is then too coarse, so its energies and the vacuum's step are unsure, and no band edge is given."}, {"member": "4 × (NH2⁻ added on the polarisation's positive face and H⁺ added on its negative one)", "note": "Its faces have over 11 μC/cm² of uncancelled charge. The gap of the film is closed in r²SCAN+rVV10, so electrons may have moved between its faces or into empty states. Its k-mesh is then too coarse, so its energies and the vacuum's step are unsure, and no band edge is given."}, {"member": "4 × (OH⁻ added on the polarisation's positive face and H⁺ added on its negative one)", "note": "Its faces have over 11 μC/cm² of uncancelled charge. The relaxation of the film didn't fully settle, and a force of 0.02 eV/Å is left. The gap of the film is closed in r²SCAN+rVV10, so electrons may have moved between its faces or into empty states. Its k-mesh is then too coarse, so its energies and the vacuum's step are unsure, and no band edge is given."}], "agreement": {"margin": 0.05, "one-shot HSE06 against r²SCAN+rVV10": {"on_each_member's_sign": {"agree": 4, "disagree": 0}, "on_each_pair's_order": {"agree": 6, "disagree": 0}, "mean_difference": 0.547, "mean_absolute_difference_as_percent_of_the_mean_size": 10.1, "mean_absolute_difference_in_changes_between_members_as_percent_of_their_mean_size": 0.6}}}, {"quantity": "the energy of the change from the bare film, against free HCl at 0 K, in eV for each pair of charges", "methods_and_checks": ["Single points, in VASP unless another code is named, on r²SCAN+rVV10 structures that the learned potential PET-MAD searched, at 0 K with static nuclei. One-shot HSE06 is HSE06's energy and levels on r²SCAN+rVV10's orbitals, without self-consistency. It hasn't been checked against measurements. A search with twice the effort, from another seed, found a lower form, by over 0.02 J/m², in 3 of 34 films with an ending or moved ions that keep their phase. The largest gain was 0.09 J/m², or 8% of their mean surface energy. The records give the forms so found, but a film with no such start may have missed as much."], "members": [{"member": "1 × (Cl⁻ added on the polarisation's positive face and H⁺ added on its negative one)", "note": "A film that we count as having left this phase is 0.37 J/m² lower in r²SCAN+rVV10. Its faces have over 11 μC/cm² of uncancelled charge. The gap of the film is closed in r²SCAN+rVV10, so electrons may have moved between its faces or into empty states. Its k-mesh is then too coarse, so its energies and the vacuum's step are unsure, and no band edge is given. A triplet of the film lies 0.48 eV lower in r²SCAN+rVV10. The values are those without spin. Any faces with which it leaves its phase are passed over, so its faces needn't be those that it has at other thicknesses.", "r²SCAN+rVV10": -5.863, "r²SCAN": -5.75, "PBEsol": -5.348, "LDA": -5.588}, {"member": "2 × (Cl⁻ added on the polarisation's positive face and H⁺ added on its negative one)", "note": "Its faces have over 11 μC/cm² of uncancelled charge. The gap of the film is closed in r²SCAN+rVV10, so electrons may have moved between its faces or into empty states. Its k-mesh is then too coarse, so its energies and the vacuum's step are unsure, and no band edge is given.", "r²SCAN+rVV10": -5.645, "r²SCAN": -5.489, "PBEsol": -5.143, "LDA": -5.433}, {"member": "3 × (Cl⁻ added on the polarisation's positive face and H⁺ added on its negative one)", "r²SCAN+rVV10": -5.109, "r²SCAN": -4.934, "PBEsol": -4.604, "LDA": -4.89}, {"member": "4 × (Cl⁻ added on the polarisation's positive face and H⁺ added on its negative one)", "note": "Its faces have over 11 μC/cm² of uncancelled charge. The relaxation of the film didn't fully settle, and a force of 0.03 eV/Å is left. The gap of the film is closed in r²SCAN+rVV10, so electrons may have moved between its faces or into empty states. Its k-mesh is then too coarse, so its energies and the vacuum's step are unsure, and no band edge is given.", "r²SCAN+rVV10": -3.618, "r²SCAN": -3.424, "PBEsol": -3.263, "LDA": -3.612}], "agreement": {"margin": 0.03, "all methods": {"on_each_member's_sign": {"agree": 4, "disagree": 0}, "on_each_pair's_order": {"agree": 6, "disagree": 0}}, "r²SCAN against r²SCAN+rVV10": {"on_each_member's_sign": {"agree": 4, "disagree": 0}, "on_each_pair's_order": {"agree": 6, "disagree": 0}, "mean_difference": 0.159, "mean_absolute_difference_as_percent_of_the_mean_size": 3.2, "mean_absolute_difference_in_changes_between_members_as_percent_of_their_mean_size": 3.6}, "PBEsol against r²SCAN+rVV10": {"on_each_member's_sign": {"agree": 4, "disagree": 0}, "on_each_pair's_order": {"agree": 6, "disagree": 0}, "mean_difference": 0.469, "mean_absolute_difference_as_percent_of_the_mean_size": 9.3, "mean_absolute_difference_in_changes_between_members_as_percent_of_their_mean_size": 6.6}, "LDA against r²SCAN+rVV10": {"on_each_member's_sign": {"agree": 4, "disagree": 0}, "on_each_pair's_order": {"agree": 6, "disagree": 0}, "mean_difference": 0.178, "mean_absolute_difference_as_percent_of_the_mean_size": 3.5, "mean_absolute_difference_in_changes_between_members_as_percent_of_their_mean_size": 11.2}}}, {"quantity": "the mean surface stress, in N/m", "methods_and_checks": ["Single points, in VASP unless another code is named, on r²SCAN+rVV10 structures that the learned potential PET-MAD searched, at 0 K with static nuclei. One-shot HSE06 is HSE06's energy and levels on r²SCAN+rVV10's orbitals, without self-consistency. It hasn't been checked against measurements. A search with twice the effort, from another seed, found a lower form, by over 0.02 J/m², in 3 of 34 films with an ending or moved ions that keep their phase. The largest gain was 0.09 J/m², or 8% of their mean surface energy. The records give the forms so found, but a film with no such start may have missed as much."], "members": [{"member": "1 × (Cl⁻ added on the polarisation's positive face and H⁺ added on its negative one)", "note": "A film that we count as having left this phase is 0.37 J/m² lower in r²SCAN+rVV10. Its faces have over 11 μC/cm² of uncancelled charge. The gap of the film is closed in r²SCAN+rVV10, so electrons may have moved between its faces or into empty states. Its k-mesh is then too coarse, so its energies and the vacuum's step are unsure, and no band edge is given. A triplet of the film lies 0.48 eV lower in r²SCAN+rVV10. The values are those without spin. Any faces with which it leaves its phase are passed over, so its faces needn't be those that it has at other thicknesses."}, {"member": "1 × (F⁻ added on the polarisation's positive face and H⁺ added on its negative one)", "note": "A film that we count as having left this phase is 0.36 J/m² lower in r²SCAN+rVV10. Its faces have over 11 μC/cm² of uncancelled charge. The relaxation of the film didn't fully settle, and a force of 0.02 eV/Å is left. The gap of the film is closed in r²SCAN+rVV10, so electrons may have moved between its faces or into empty states. Its k-mesh is then too coarse, so its energies and the vacuum's step are unsure, and no band edge is given. A triplet of the film lies 0.47 eV lower in r²SCAN+rVV10. The values are those without spin. Any faces with which it leaves its phase are passed over, so its faces needn't be those that it has at other thicknesses."}, {"member": "1 × (NH2⁻ added on the polarisation's positive face and H⁺ added on its negative one)", "note": "A film that we count as having left this phase is 0.28 J/m² lower in r²SCAN+rVV10. Its faces have over 11 μC/cm² of uncancelled charge. The gap of the film is closed in r²SCAN+rVV10, so electrons may have moved between its faces or into empty states. Its k-mesh is then too coarse, so its energies and the vacuum's step are unsure, and no band edge is given. A triplet of the film lies 0.46 eV lower in r²SCAN+rVV10. The values are those without spin. Any faces with which it leaves its phase are passed over, so its faces needn't be those that it has at other thicknesses."}, {"member": "1 × (N³⁻ added on the polarisation's positive face and N³⁻ taken off on its negative one)", "note": "The gap of the film is closed in r²SCAN+rVV10, so electrons may have moved between its faces or into empty states. Its k-mesh is then too coarse, so its energies and the vacuum's step are unsure, and no band edge is given.", "r²SCAN+rVV10": -0.52}, {"member": "1 × (OH⁻ added on the polarisation's positive face and H⁺ added on its negative one)", "note": "A film that we count as having left this phase is 0.36 J/m² lower in r²SCAN+rVV10. Its faces have over 11 μC/cm² of uncancelled charge. The gap of the film is closed in r²SCAN+rVV10, so electrons may have moved between its faces or into empty states. Its k-mesh is then too coarse, so its energies and the vacuum's step are unsure, and no band edge is given. A triplet of the film lies 0.46 eV lower in r²SCAN+rVV10. The values are those without spin. Any faces with which it leaves its phase are passed over, so its faces needn't be those that it has at other thicknesses."}, {"member": "2 × (Cl⁻ added on the polarisation's positive face and H⁺ added on its negative one)", "note": "Its faces have over 11 μC/cm² of uncancelled charge. The gap of the film is closed in r²SCAN+rVV10, so electrons may have moved between its faces or into empty states. Its k-mesh is then too coarse, so its energies and the vacuum's step are unsure, and no band edge is given."}, {"member": "2 × (F⁻ added on the polarisation's positive face and H⁺ added on its negative one)", "note": "Its faces have over 11 μC/cm² of uncancelled charge. The gap of the film is closed in r²SCAN+rVV10, so electrons may have moved between its faces or into empty states. Its k-mesh is then too coarse, so its energies and the vacuum's step are unsure, and no band edge is given."}, {"member": "2 × (NH2⁻ added on the polarisation's positive face and H⁺ added on its negative one)", "note": "Its faces have over 11 μC/cm² of uncancelled charge. The gap of the film is closed in r²SCAN+rVV10, so electrons may have moved between its faces or into empty states. Its k-mesh is then too coarse, so its energies and the vacuum's step are unsure, and no band edge is given."}, {"member": "2 × (OH⁻ added on the polarisation's positive face and H⁺ added on its negative one)", "note": "Its faces have over 11 μC/cm² of uncancelled charge. The gap of the film is closed in r²SCAN+rVV10, so electrons may have moved between its faces or into empty states. Its k-mesh is then too coarse, so its energies and the vacuum's step are unsure, and no band edge is given."}, {"member": "3 × (Cl⁻ added on the polarisation's positive face and H⁺ added on its negative one)", "r²SCAN+rVV10": 0.36}, {"member": "3 × (F⁻ added on the polarisation's positive face and H⁺ added on its negative one)", "r²SCAN+rVV10": 1.15}, {"member": "3 × (NH2⁻ added on the polarisation's positive face and H⁺ added on its negative one)", "r²SCAN+rVV10": 0.43}, {"member": "3 × (OH⁻ added on the polarisation's positive face and H⁺ added on its negative one)", "r²SCAN+rVV10": 1.61}, {"member": "4 × (Cl⁻ added on the polarisation's positive face and H⁺ added on its negative one)", "note": "Its faces have over 11 μC/cm² of uncancelled charge. The relaxation of the film didn't fully settle, and a force of 0.03 eV/Å is left. The gap of the film is closed in r²SCAN+rVV10, so electrons may have moved between its faces or into empty states. Its k-mesh is then too coarse, so its energies and the vacuum's step are unsure, and no band edge is given."}, {"member": "4 × (F⁻ added on the polarisation's positive face and H⁺ added on its negative one)", "note": "Its faces have over 11 μC/cm² of uncancelled charge. The relaxation of the film didn't fully settle, and a force of 0.03 eV/Å is left. The gap of the film is closed in r²SCAN+rVV10, so electrons may have moved between its faces or into empty states. Its k-mesh is then too coarse, so its energies and the vacuum's step are unsure, and no band edge is given."}, {"member": "4 × (NH2⁻ added on the polarisation's positive face and H⁺ added on its negative one)", "note": "Its faces have over 11 μC/cm² of uncancelled charge. The gap of the film is closed in r²SCAN+rVV10, so electrons may have moved between its faces or into empty states. Its k-mesh is then too coarse, so its energies and the vacuum's step are unsure, and no band edge is given."}, {"member": "4 × (OH⁻ added on the polarisation's positive face and H⁺ added on its negative one)", "note": "Its faces have over 11 μC/cm² of uncancelled charge. The relaxation of the film didn't fully settle, and a force of 0.02 eV/Å is left. The gap of the film is closed in r²SCAN+rVV10, so electrons may have moved between its faces or into empty states. Its k-mesh is then too coarse, so its energies and the vacuum's step are unsure, and no band edge is given."}]}, {"quantity": "the vacuum's level beside the polarisation's negative face, over that beside its positive one, in eV", "methods_and_checks": [{"for": ["1 × (Cl⁻ added on the polarisation's positive face and H⁺ added on its negative one)", "1 × (F⁻ added on the polarisation's positive face and H⁺ added on its negative one)", "1 × (NH2⁻ added on the polarisation's positive face and H⁺ added on its negative one)", "1 × (OH⁻ added on the polarisation's positive face and H⁺ added on its negative one)", "2 × (Cl⁻ added on the polarisation's positive face and H⁺ added on its negative one)", "2 × (F⁻ added on the polarisation's positive face and H⁺ added on its negative one)", "2 × (NH2⁻ added on the polarisation's positive face and H⁺ added on its negative one)", "2 × (OH⁻ added on the polarisation's positive face and H⁺ added on its negative one)", "3 × (Cl⁻ added on the polarisation's positive face and H⁺ added on its negative one)", "3 × (F⁻ added on the polarisation's positive face and H⁺ added on its negative one)", "3 × (NH2⁻ added on the polarisation's positive face and H⁺ added on its negative one)", "3 × (OH⁻ added on the polarisation's positive face and H⁺ added on its negative one)", "4 × (Cl⁻ added on the polarisation's positive face and H⁺ added on its negative one)", "4 × (F⁻ added on the polarisation's positive face and H⁺ added on its negative one)", "4 × (NH2⁻ added on the polarisation's positive face and H⁺ added on its negative one)", "4 × (OH⁻ added on the polarisation's positive face and H⁺ added on its negative one)"], "about": "Single points, in VASP unless another code is named, on r²SCAN+rVV10 structures that the learned potential PET-MAD searched, at 0 K with static nuclei. One-shot HSE06 is HSE06's energy and levels on r²SCAN+rVV10's orbitals, without self-consistency. It hasn't been checked against measurements. A search with twice the effort, from another seed, found a lower form, by over 0.02 J/m², in 3 of 34 films with an ending or moved ions that keep their phase. The largest gain was 0.09 J/m², or 8% of their mean surface energy. The records give the forms so found, but a film with no such start may have missed as much. With hydrogen on the faces, the levels depend on which of several nearly tied arrangements is lowest. In 33 of our first 94 watered films with several forms, those within 0.1 eV of each other differed by over 0.5 eV in the vacuum's step, and by up to 1.9 eV, or 30% of an ionisation energy."}, {"for": ["1 × (N³⁻ added on the polarisation's positive face and N³⁻ taken off on its negative one)"], "about": "Single points, in VASP unless another code is named, on r²SCAN+rVV10 structures that the learned potential PET-MAD searched, at 0 K with static nuclei. One-shot HSE06 is HSE06's energy and levels on r²SCAN+rVV10's orbitals, without self-consistency. It hasn't been checked against measurements. A search with twice the effort, from another seed, found a lower form, by over 0.02 J/m², in 3 of 34 films with an ending or moved ions that keep their phase. The largest gain was 0.09 J/m², or 8% of their mean surface energy. The records give the forms so found, but a film with no such start may have missed as much."}], "members": [{"member": "1 × (Cl⁻ added on the polarisation's positive face and H⁺ added on its negative one)", "note": "A film that we count as having left this phase is 0.37 J/m² lower in r²SCAN+rVV10. Its faces have over 11 μC/cm² of uncancelled charge. The gap of the film is closed in r²SCAN+rVV10, so electrons may have moved between its faces or into empty states. Its k-mesh is then too coarse, so its energies and the vacuum's step are unsure, and no band edge is given. A triplet of the film lies 0.48 eV lower in r²SCAN+rVV10. The values are those without spin. Any faces with which it leaves its phase are passed over, so its faces needn't be those that it has at other thicknesses.", "r²SCAN+rVV10": 0.91, "r²SCAN": 0.91, "PBEsol": 0.73, "LDA": 0.79}, {"member": "1 × (F⁻ added on the polarisation's positive face and H⁺ added on its negative one)", "note": "A film that we count as having left this phase is 0.36 J/m² lower in r²SCAN+rVV10. Its faces have over 11 μC/cm² of uncancelled charge. The relaxation of the film didn't fully settle, and a force of 0.02 eV/Å is left. The gap of the film is closed in r²SCAN+rVV10, so electrons may have moved between its faces or into empty states. Its k-mesh is then too coarse, so its energies and the vacuum's step are unsure, and no band edge is given. A triplet of the film lies 0.47 eV lower in r²SCAN+rVV10. The values are those without spin. Any faces with which it leaves its phase are passed over, so its faces needn't be those that it has at other thicknesses.", "r²SCAN+rVV10": 0.58, "r²SCAN": 0.42, "PBEsol": 0.49, "LDA": 0.52}, {"member": "1 × (NH2⁻ added on the polarisation's positive face and H⁺ added on its negative one)", "note": "A film that we count as having left this phase is 0.28 J/m² lower in r²SCAN+rVV10. Its faces have over 11 μC/cm² of uncancelled charge. The gap of the film is closed in r²SCAN+rVV10, so electrons may have moved between its faces or into empty states. Its k-mesh is then too coarse, so its energies and the vacuum's step are unsure, and no band edge is given. A triplet of the film lies 0.46 eV lower in r²SCAN+rVV10. The values are those without spin. Any faces with which it leaves its phase are passed over, so its faces needn't be those that it has at other thicknesses.", "r²SCAN+rVV10": 2.54, "r²SCAN": 2.57, "PBEsol": 2.43, "LDA": 2.49}, {"member": "1 × (N³⁻ added on the polarisation's positive face and N³⁻ taken off on its negative one)", "note": "The gap of the film is closed in r²SCAN+rVV10, so electrons may have moved between its faces or into empty states. Its k-mesh is then too coarse, so its energies and the vacuum's step are unsure, and no band edge is given.", "r²SCAN+rVV10": 1.1, "r²SCAN": 1.12, "PBEsol": 1.01, "LDA": 1.05}, {"member": "1 × (OH⁻ added on the polarisation's positive face and H⁺ added on its negative one)", "note": "A film that we count as having left this phase is 0.36 J/m² lower in r²SCAN+rVV10. Its faces have over 11 μC/cm² of uncancelled charge. The gap of the film is closed in r²SCAN+rVV10, so electrons may have moved between its faces or into empty states. Its k-mesh is then too coarse, so its energies and the vacuum's step are unsure, and no band edge is given. A triplet of the film lies 0.46 eV lower in r²SCAN+rVV10. The values are those without spin. Any faces with which it leaves its phase are passed over, so its faces needn't be those that it has at other thicknesses.", "r²SCAN+rVV10": 2.32, "r²SCAN": 2.36, "PBEsol": 2.25, "LDA": 2.29}, {"member": "2 × (Cl⁻ added on the polarisation's positive face and H⁺ added on its negative one)", "note": "Its faces have over 11 μC/cm² of uncancelled charge. The gap of the film is closed in r²SCAN+rVV10, so electrons may have moved between its faces or into empty states. Its k-mesh is then too coarse, so its energies and the vacuum's step are unsure, and no band edge is given.", "r²SCAN+rVV10": 1.21, "r²SCAN": 1.21, "PBEsol": 0.96, "LDA": 1.01}, {"member": "2 × (F⁻ added on the polarisation's positive face and H⁺ added on its negative one)", "note": "Its faces have over 11 μC/cm² of uncancelled charge. The gap of the film is closed in r²SCAN+rVV10, so electrons may have moved between its faces or into empty states. Its k-mesh is then too coarse, so its energies and the vacuum's step are unsure, and no band edge is given.", "r²SCAN+rVV10": 0.89, "r²SCAN": 0.89, "PBEsol": 0.59, "LDA": 0.56}, {"member": "2 × (NH2⁻ added on the polarisation's positive face and H⁺ added on its negative one)", "note": "Its faces have over 11 μC/cm² of uncancelled charge. The gap of the film is closed in r²SCAN+rVV10, so electrons may have moved between its faces or into empty states. Its k-mesh is then too coarse, so its energies and the vacuum's step are unsure, and no band edge is given.", "r²SCAN+rVV10": 3.38, "r²SCAN": 3.42, "PBEsol": 3.09, "LDA": 3.06}, {"member": "2 × (OH⁻ added on the polarisation's positive face and H⁺ added on its negative one)", "note": "Its faces have over 11 μC/cm² of uncancelled charge. The gap of the film is closed in r²SCAN+rVV10, so electrons may have moved between its faces or into empty states. Its k-mesh is then too coarse, so its energies and the vacuum's step are unsure, and no band edge is given.", "r²SCAN+rVV10": 3.01, "r²SCAN": 3.06, "PBEsol": 2.67, "LDA": 2.62}, {"member": "3 × (Cl⁻ added on the polarisation's positive face and H⁺ added on its negative one)", "r²SCAN+rVV10": -3.7, "r²SCAN": -3.74, "PBEsol": -3.58, "LDA": -3.57}, {"member": "3 × (F⁻ added on the polarisation's positive face and H⁺ added on its negative one)", "r²SCAN+rVV10": -3.37, "r²SCAN": -3.39, "PBEsol": -3.38, "LDA": -3.45}, {"member": "3 × (NH2⁻ added on the polarisation's positive face and H⁺ added on its negative one)", "r²SCAN+rVV10": -1.42, "r²SCAN": -1.44, "PBEsol": -1.4, "LDA": -1.37}, {"member": "3 × (OH⁻ added on the polarisation's positive face and H⁺ added on its negative one)", "r²SCAN+rVV10": -0.86, "r²SCAN": -0.88, "PBEsol": -0.85, "LDA": -0.85}, {"member": "4 × (Cl⁻ added on the polarisation's positive face and H⁺ added on its negative one)", "note": "Its faces have over 11 μC/cm² of uncancelled charge. The relaxation of the film didn't fully settle, and a force of 0.03 eV/Å is left. The gap of the film is closed in r²SCAN+rVV10, so electrons may have moved between its faces or into empty states. Its k-mesh is then too coarse, so its energies and the vacuum's step are unsure, and no band edge is given.", "r²SCAN+rVV10": -4.83, "r²SCAN": -4.98, "PBEsol": -4.59, "LDA": -4.58}, {"member": "4 × (F⁻ added on the polarisation's positive face and H⁺ added on its negative one)", "note": "Its faces have over 11 μC/cm² of uncancelled charge. The relaxation of the film didn't fully settle, and a force of 0.03 eV/Å is left. The gap of the film is closed in r²SCAN+rVV10, so electrons may have moved between its faces or into empty states. Its k-mesh is then too coarse, so its energies and the vacuum's step are unsure, and no band edge is given.", "r²SCAN+rVV10": -6.13, "r²SCAN": -6.29, "PBEsol": -6.11, "LDA": -6.23}, {"member": "4 × (NH2⁻ added on the polarisation's positive face and H⁺ added on its negative one)", "note": "Its faces have over 11 μC/cm² of uncancelled charge. The gap of the film is closed in r²SCAN+rVV10, so electrons may have moved between its faces or into empty states. Its k-mesh is then too coarse, so its energies and the vacuum's step are unsure, and no band edge is given.", "r²SCAN+rVV10": -3.55, "r²SCAN": -3.69, "PBEsol": -3.44, "LDA": -3.46}, {"member": "4 × (OH⁻ added on the polarisation's positive face and H⁺ added on its negative one)", "note": "Its faces have over 11 μC/cm² of uncancelled charge. The relaxation of the film didn't fully settle, and a force of 0.02 eV/Å is left. The gap of the film is closed in r²SCAN+rVV10, so electrons may have moved between its faces or into empty states. Its k-mesh is then too coarse, so its energies and the vacuum's step are unsure, and no band edge is given.", "r²SCAN+rVV10": -2.38, "r²SCAN": -2.51, "PBEsol": -2.23, "LDA": -2.27}], "agreement": {"margin": 0.05, "all methods": {"on_each_member's_sign": {"agree": 17, "disagree": 0}, "on_each_pair's_order": {"agree": 131, "disagree": 0, "too_close_to_tell": 5}}, "r²SCAN against r²SCAN+rVV10": {"on_each_member's_sign": {"agree": 17, "disagree": 0}, "on_each_pair's_order": {"agree": 134, "disagree": 0, "too_close_to_tell": 2}, "mean_difference": -0.0388, "mean_absolute_difference_as_percent_of_the_mean_size": 2.4, "mean_absolute_difference_in_changes_between_members_as_percent_of_their_mean_size": 2.5}, "PBEsol against r²SCAN+rVV10": {"on_each_member's_sign": {"agree": 17, "disagree": 0}, "on_each_pair's_order": {"agree": 134, "disagree": 0, "too_close_to_tell": 2}, "mean_difference": -0.0624, "mean_absolute_difference_as_percent_of_the_mean_size": 5.7, "mean_absolute_difference_in_changes_between_members_as_percent_of_their_mean_size": 5.8}, "LDA against r²SCAN+rVV10": {"on_each_member's_sign": {"agree": 17, "disagree": 0}, "on_each_pair's_order": {"agree": 132, "disagree": 0, "too_close_to_tell": 4}, "mean_difference": -0.0641, "mean_absolute_difference_as_percent_of_the_mean_size": 5.6, "mean_absolute_difference_in_changes_between_members_as_percent_of_their_mean_size": 5.8}}}, {"quantity": "the polar shift in the film's middle, as a percentage of the crystal's", "methods_and_checks": [{"for": ["1 × (Cl⁻ added on the polarisation's positive face and H⁺ added on its negative one)", "1 × (F⁻ added on the polarisation's positive face and H⁺ added on its negative one)", "1 × (NH2⁻ added on the polarisation's positive face and H⁺ added on its negative one)", "1 × (OH⁻ added on the polarisation's positive face and H⁺ added on its negative one)", "2 × (Cl⁻ added on the polarisation's positive face and H⁺ added on its negative one)", "2 × (F⁻ added on the polarisation's positive face and H⁺ added on its negative one)", "2 × (NH2⁻ added on the polarisation's positive face and H⁺ added on its negative one)", "2 × (OH⁻ added on the polarisation's positive face and H⁺ added on its negative one)", "3 × (Cl⁻ added on the polarisation's positive face and H⁺ added on its negative one)", "3 × (F⁻ added on the polarisation's positive face and H⁺ added on its negative one)", "3 × (NH2⁻ added on the polarisation's positive face and H⁺ added on its negative one)", "3 × (OH⁻ added on the polarisation's positive face and H⁺ added on its negative one)", "4 × (Cl⁻ added on the polarisation's positive face and H⁺ added on its negative one)", "4 × (F⁻ added on the polarisation's positive face and H⁺ added on its negative one)", "4 × (NH2⁻ added on the polarisation's positive face and H⁺ added on its negative one)", "4 × (OH⁻ added on the polarisation's positive face and H⁺ added on its negative one)"], "about": "Single points, in VASP unless another code is named, on r²SCAN+rVV10 structures that the learned potential PET-MAD searched, at 0 K with static nuclei. One-shot HSE06 is HSE06's energy and levels on r²SCAN+rVV10's orbitals, without self-consistency. It hasn't been checked against measurements. A search with twice the effort, from another seed, found a lower form, by over 0.02 J/m², in 3 of 34 films with an ending or moved ions that keep their phase. The largest gain was 0.09 J/m², or 8% of their mean surface energy. The records give the forms so found, but a film with no such start may have missed as much. With hydrogen on the faces, the levels depend on which of several nearly tied arrangements is lowest. In 33 of our first 94 watered films with several forms, those within 0.1 eV of each other differed by over 0.5 eV in the vacuum's step, and by up to 1.9 eV, or 30% of an ionisation energy."}, {"for": ["1 × (N³⁻ added on the polarisation's positive face and N³⁻ taken off on its negative one)"], "about": "Single points, in VASP unless another code is named, on r²SCAN+rVV10 structures that the learned potential PET-MAD searched, at 0 K with static nuclei. One-shot HSE06 is HSE06's energy and levels on r²SCAN+rVV10's orbitals, without self-consistency. It hasn't been checked against measurements. A search with twice the effort, from another seed, found a lower form, by over 0.02 J/m², in 3 of 34 films with an ending or moved ions that keep their phase. The largest gain was 0.09 J/m², or 8% of their mean surface energy. The records give the forms so found, but a film with no such start may have missed as much."}], "members": [{"member": "1 × (Cl⁻ added on the polarisation's positive face and H⁺ added on its negative one)", "note": "A film that we count as having left this phase is 0.37 J/m² lower in r²SCAN+rVV10. Its faces have over 11 μC/cm² of uncancelled charge. The gap of the film is closed in r²SCAN+rVV10, so electrons may have moved between its faces or into empty states. Its k-mesh is then too coarse, so its energies and the vacuum's step are unsure, and no band edge is given. A triplet of the film lies 0.48 eV lower in r²SCAN+rVV10. The values are those without spin. Any faces with which it leaves its phase are passed over, so its faces needn't be those that it has at other thicknesses.", "r²SCAN+rVV10": 88.0}, {"member": "1 × (F⁻ added on the polarisation's positive face and H⁺ added on its negative one)", "note": "A film that we count as having left this phase is 0.36 J/m² lower in r²SCAN+rVV10. Its faces have over 11 μC/cm² of uncancelled charge. The relaxation of the film didn't fully settle, and a force of 0.02 eV/Å is left. The gap of the film is closed in r²SCAN+rVV10, so electrons may have moved between its faces or into empty states. Its k-mesh is then too coarse, so its energies and the vacuum's step are unsure, and no band edge is given. A triplet of the film lies 0.47 eV lower in r²SCAN+rVV10. The values are those without spin. Any faces with which it leaves its phase are passed over, so its faces needn't be those that it has at other thicknesses.", "r²SCAN+rVV10": 89.0}, {"member": "1 × (NH2⁻ added on the polarisation's positive face and H⁺ added on its negative one)", "note": "A film that we count as having left this phase is 0.28 J/m² lower in r²SCAN+rVV10. Its faces have over 11 μC/cm² of uncancelled charge. The gap of the film is closed in r²SCAN+rVV10, so electrons may have moved between its faces or into empty states. Its k-mesh is then too coarse, so its energies and the vacuum's step are unsure, and no band edge is given. A triplet of the film lies 0.46 eV lower in r²SCAN+rVV10. The values are those without spin. Any faces with which it leaves its phase are passed over, so its faces needn't be those that it has at other thicknesses.", "r²SCAN+rVV10": 91.0}, {"member": "1 × (N³⁻ added on the polarisation's positive face and N³⁻ taken off on its negative one)", "note": "The gap of the film is closed in r²SCAN+rVV10, so electrons may have moved between its faces or into empty states. Its k-mesh is then too coarse, so its energies and the vacuum's step are unsure, and no band edge is given.", "r²SCAN+rVV10": 97.0}, {"member": "1 × (OH⁻ added on the polarisation's positive face and H⁺ added on its negative one)", "note": "A film that we count as having left this phase is 0.36 J/m² lower in r²SCAN+rVV10. Its faces have over 11 μC/cm² of uncancelled charge. The gap of the film is closed in r²SCAN+rVV10, so electrons may have moved between its faces or into empty states. Its k-mesh is then too coarse, so its energies and the vacuum's step are unsure, and no band edge is given. A triplet of the film lies 0.46 eV lower in r²SCAN+rVV10. The values are those without spin. Any faces with which it leaves its phase are passed over, so its faces needn't be those that it has at other thicknesses.", "r²SCAN+rVV10": 90.0}, {"member": "2 × (Cl⁻ added on the polarisation's positive face and H⁺ added on its negative one)", "note": "Its faces have over 11 μC/cm² of uncancelled charge. The gap of the film is closed in r²SCAN+rVV10, so electrons may have moved between its faces or into empty states. Its k-mesh is then too coarse, so its energies and the vacuum's step are unsure, and no band edge is given.", "r²SCAN+rVV10": 85.0}, {"member": "2 × (F⁻ added on the polarisation's positive face and H⁺ added on its negative one)", "note": "Its faces have over 11 μC/cm² of uncancelled charge. The gap of the film is closed in r²SCAN+rVV10, so electrons may have moved between its faces or into empty states. Its k-mesh is then too coarse, so its energies and the vacuum's step are unsure, and no band edge is given.", "r²SCAN+rVV10": 85.0}, {"member": "2 × (NH2⁻ added on the polarisation's positive face and H⁺ added on its negative one)", "note": "Its faces have over 11 μC/cm² of uncancelled charge. The gap of the film is closed in r²SCAN+rVV10, so electrons may have moved between its faces or into empty states. Its k-mesh is then too coarse, so its energies and the vacuum's step are unsure, and no band edge is given.", "r²SCAN+rVV10": 85.0}, {"member": "2 × (OH⁻ added on the polarisation's positive face and H⁺ added on its negative one)", "note": "Its faces have over 11 μC/cm² of uncancelled charge. The gap of the film is closed in r²SCAN+rVV10, so electrons may have moved between its faces or into empty states. Its k-mesh is then too coarse, so its energies and the vacuum's step are unsure, and no band edge is given.", "r²SCAN+rVV10": 86.0}, {"member": "3 × (Cl⁻ added on the polarisation's positive face and H⁺ added on its negative one)", "r²SCAN+rVV10": 101.0}, {"member": "3 × (F⁻ added on the polarisation's positive face and H⁺ added on its negative one)", "r²SCAN+rVV10": 101.0}, {"member": "3 × (NH2⁻ added on the polarisation's positive face and H⁺ added on its negative one)", "r²SCAN+rVV10": 101.0}, {"member": "3 × (OH⁻ added on the polarisation's positive face and H⁺ added on its negative one)", "r²SCAN+rVV10": 101.0}, {"member": "4 × (Cl⁻ added on the polarisation's positive face and H⁺ added on its negative one)", "note": "Its faces have over 11 μC/cm² of uncancelled charge. The relaxation of the film didn't fully settle, and a force of 0.03 eV/Å is left. The gap of the film is closed in r²SCAN+rVV10, so electrons may have moved between its faces or into empty states. Its k-mesh is then too coarse, so its energies and the vacuum's step are unsure, and no band edge is given.", "r²SCAN+rVV10": 108.0}, {"member": "4 × (F⁻ added on the polarisation's positive face and H⁺ added on its negative one)", "note": "Its faces have over 11 μC/cm² of uncancelled charge. The relaxation of the film didn't fully settle, and a force of 0.03 eV/Å is left. The gap of the film is closed in r²SCAN+rVV10, so electrons may have moved between its faces or into empty states. Its k-mesh is then too coarse, so its energies and the vacuum's step are unsure, and no band edge is given.", "r²SCAN+rVV10": 111.0}, {"member": "4 × (NH2⁻ added on the polarisation's positive face and H⁺ added on its negative one)", "note": "Its faces have over 11 μC/cm² of uncancelled charge. The gap of the film is closed in r²SCAN+rVV10, so electrons may have moved between its faces or into empty states. Its k-mesh is then too coarse, so its energies and the vacuum's step are unsure, and no band edge is given.", "r²SCAN+rVV10": 110.0}, {"member": "4 × (OH⁻ added on the polarisation's positive face and H⁺ added on its negative one)", "note": "Its faces have over 11 μC/cm² of uncancelled charge. The relaxation of the film didn't fully settle, and a force of 0.02 eV/Å is left. The gap of the film is closed in r²SCAN+rVV10, so electrons may have moved between its faces or into empty states. Its k-mesh is then too coarse, so its energies and the vacuum's step are unsure, and no band edge is given.", "r²SCAN+rVV10": 110.0}]}, {"quantity": "the film's energy over the compound's usual crystal, against free HF at 0 K, in meV per cation", "methods_and_checks": ["Single points, in VASP unless another code is named, on r²SCAN+rVV10 structures that the learned potential PET-MAD searched, at 0 K with static nuclei. One-shot HSE06 is HSE06's energy and levels on r²SCAN+rVV10's orbitals, without self-consistency. It hasn't been checked against measurements. A search with twice the effort, from another seed, found a lower form, by over 0.02 J/m², in 3 of 34 films with an ending or moved ions that keep their phase. The largest gain was 0.09 J/m², or 8% of their mean surface energy. The records give the forms so found, but a film with no such start may have missed as much."], "members": [{"member": "1 × (F⁻ added on the polarisation's positive face and H⁺ added on its negative one)", "note": "A film that we count as having left this phase is 0.36 J/m² lower in r²SCAN+rVV10. Its faces have over 11 μC/cm² of uncancelled charge. The relaxation of the film didn't fully settle, and a force of 0.02 eV/Å is left. The gap of the film is closed in r²SCAN+rVV10, so electrons may have moved between its faces or into empty states. Its k-mesh is then too coarse, so its energies and the vacuum's step are unsure, and no band edge is given. A triplet of the film lies 0.47 eV lower in r²SCAN+rVV10. The values are those without spin. Any faces with which it leaves its phase are passed over, so its faces needn't be those that it has at other thicknesses.", "r²SCAN+rVV10": 412.3, "r²SCAN": 375.7, "PBEsol": 355.1, "LDA": 371.0}, {"member": "2 × (F⁻ added on the polarisation's positive face and H⁺ added on its negative one)", "note": "Its faces have over 11 μC/cm² of uncancelled charge. The gap of the film is closed in r²SCAN+rVV10, so electrons may have moved between its faces or into empty states. Its k-mesh is then too coarse, so its energies and the vacuum's step are unsure, and no band edge is given.", "r²SCAN+rVV10": 205.0, "r²SCAN": 172.6, "PBEsol": 167.0, "LDA": 170.6}, {"member": "3 × (F⁻ added on the polarisation's positive face and H⁺ added on its negative one)", "r²SCAN+rVV10": 46.2, "r²SCAN": 19.1, "PBEsol": 30.5, "LDA": 23.0, "one-shot HSE06": 31.1}, {"member": "4 × (F⁻ added on the polarisation's positive face and H⁺ added on its negative one)", "note": "Its faces have over 11 μC/cm² of uncancelled charge. The relaxation of the film didn't fully settle, and a force of 0.03 eV/Å is left. The gap of the film is closed in r²SCAN+rVV10, so electrons may have moved between its faces or into empty states. Its k-mesh is then too coarse, so its energies and the vacuum's step are unsure, and no band edge is given.", "r²SCAN+rVV10": 56.4, "r²SCAN": 36.0, "PBEsol": 50.1, "LDA": 31.7}], "agreement": {"margin": 3.0, "all methods": {"on_each_member's_sign": {"agree": 4, "disagree": 0}, "on_each_pair's_order": {"agree": 6, "disagree": 0}}, "r²SCAN against r²SCAN+rVV10": {"on_each_member's_sign": {"agree": 4, "disagree": 0}, "on_each_pair's_order": {"agree": 6, "disagree": 0}, "mean_difference": -29.1, "mean_absolute_difference_as_percent_of_the_mean_size": 16.2, "mean_absolute_difference_in_changes_between_members_as_percent_of_their_mean_size": 4.3}, "PBEsol against r²SCAN+rVV10": {"on_each_member's_sign": {"agree": 4, "disagree": 0}, "on_each_pair's_order": {"agree": 6, "disagree": 0}, "mean_difference": -29.3, "mean_absolute_difference_as_percent_of_the_mean_size": 16.3, "mean_absolute_difference_in_changes_between_members_as_percent_of_their_mean_size": 14.0}, "LDA against r²SCAN+rVV10": {"on_each_member's_sign": {"agree": 4, "disagree": 0}, "on_each_pair's_order": {"agree": 6, "disagree": 0}, "mean_difference": -30.9, "mean_absolute_difference_as_percent_of_the_mean_size": 17.2, "mean_absolute_difference_in_changes_between_members_as_percent_of_their_mean_size": 5.1}}}, {"quantity": "the energy of the change from the bare film, against free HF at 0 K, in eV for each pair of charges", "methods_and_checks": ["Single points, in VASP unless another code is named, on r²SCAN+rVV10 structures that the learned potential PET-MAD searched, at 0 K with static nuclei. One-shot HSE06 is HSE06's energy and levels on r²SCAN+rVV10's orbitals, without self-consistency. It hasn't been checked against measurements. A search with twice the effort, from another seed, found a lower form, by over 0.02 J/m², in 3 of 34 films with an ending or moved ions that keep their phase. The largest gain was 0.09 J/m², or 8% of their mean surface energy. The records give the forms so found, but a film with no such start may have missed as much."], "members": [{"member": "1 × (F⁻ added on the polarisation's positive face and H⁺ added on its negative one)", "note": "A film that we count as having left this phase is 0.36 J/m² lower in r²SCAN+rVV10. Its faces have over 11 μC/cm² of uncancelled charge. The relaxation of the film didn't fully settle, and a force of 0.02 eV/Å is left. The gap of the film is closed in r²SCAN+rVV10, so electrons may have moved between its faces or into empty states. Its k-mesh is then too coarse, so its energies and the vacuum's step are unsure, and no band edge is given. A triplet of the film lies 0.47 eV lower in r²SCAN+rVV10. The values are those without spin. Any faces with which it leaves its phase are passed over, so its faces needn't be those that it has at other thicknesses.", "r²SCAN+rVV10": -5.482, "r²SCAN": -5.44, "PBEsol": -5.004, "LDA": -5.229}, {"member": "2 × (F⁻ added on the polarisation's positive face and H⁺ added on its negative one)", "note": "Its faces have over 11 μC/cm² of uncancelled charge. The gap of the film is closed in r²SCAN+rVV10, so electrons may have moved between its faces or into empty states. Its k-mesh is then too coarse, so its energies and the vacuum's step are unsure, and no band edge is given.", "r²SCAN+rVV10": -5.228, "r²SCAN": -5.157, "PBEsol": -4.759, "LDA": -5.019}, {"member": "3 × (F⁻ added on the polarisation's positive face and H⁺ added on its negative one)", "r²SCAN+rVV10": -4.756, "r²SCAN": -4.666, "PBEsol": -4.265, "LDA": -4.527}, {"member": "4 × (F⁻ added on the polarisation's positive face and H⁺ added on its negative one)", "note": "Its faces have over 11 μC/cm² of uncancelled charge. The relaxation of the film didn't fully settle, and a force of 0.03 eV/Å is left. The gap of the film is closed in r²SCAN+rVV10, so electrons may have moved between its faces or into empty states. Its k-mesh is then too coarse, so its energies and the vacuum's step are unsure, and no band edge is given.", "r²SCAN+rVV10": -3.506, "r²SCAN": -3.398, "PBEsol": -3.081, "LDA": -3.343}], "agreement": {"margin": 0.03, "all methods": {"on_each_member's_sign": {"agree": 4, "disagree": 0}, "on_each_pair's_order": {"agree": 6, "disagree": 0}}, "r²SCAN against r²SCAN+rVV10": {"on_each_member's_sign": {"agree": 4, "disagree": 0}, "on_each_pair's_order": {"agree": 6, "disagree": 0}, "mean_difference": 0.0777, "mean_absolute_difference_as_percent_of_the_mean_size": 1.6, "mean_absolute_difference_in_changes_between_members_as_percent_of_their_mean_size": 3.4}, "PBEsol against r²SCAN+rVV10": {"on_each_member's_sign": {"agree": 4, "disagree": 0}, "on_each_pair's_order": {"agree": 6, "disagree": 0}, "mean_difference": 0.466, "mean_absolute_difference_as_percent_of_the_mean_size": 9.8, "mean_absolute_difference_in_changes_between_members_as_percent_of_their_mean_size": 3.2}, "LDA against r²SCAN+rVV10": {"on_each_member's_sign": {"agree": 4, "disagree": 0}, "on_each_pair's_order": {"agree": 6, "disagree": 0}, "mean_difference": 0.213, "mean_absolute_difference_as_percent_of_the_mean_size": 4.5, "mean_absolute_difference_in_changes_between_members_as_percent_of_their_mean_size": 4.5}}}, {"quantity": "the film's energy over the compound's usual crystal, against free NH3 at 0 K, in meV per cation", "methods_and_checks": ["Single points, in VASP unless another code is named, on r²SCAN+rVV10 structures that the learned potential PET-MAD searched, at 0 K with static nuclei. One-shot HSE06 is HSE06's energy and levels on r²SCAN+rVV10's orbitals, without self-consistency. It hasn't been checked against measurements. A search with twice the effort, from another seed, found a lower form, by over 0.02 J/m², in 3 of 34 films with an ending or moved ions that keep their phase. The largest gain was 0.09 J/m², or 8% of their mean surface energy. The records give the forms so found, but a film with no such start may have missed as much."], "members": [{"member": "1 × (NH2⁻ added on the polarisation's positive face and H⁺ added on its negative one)", "note": "A film that we count as having left this phase is 0.28 J/m² lower in r²SCAN+rVV10. Its faces have over 11 μC/cm² of uncancelled charge. The gap of the film is closed in r²SCAN+rVV10, so electrons may have moved between its faces or into empty states. Its k-mesh is then too coarse, so its energies and the vacuum's step are unsure, and no band edge is given. A triplet of the film lies 0.46 eV lower in r²SCAN+rVV10. The values are those without spin. Any faces with which it leaves its phase are passed over, so its faces needn't be those that it has at other thicknesses.", "r²SCAN+rVV10": 431.1, "r²SCAN": 398.3, "PBEsol": 372.2, "LDA": 384.8}, {"member": "2 × (NH2⁻ added on the polarisation's positive face and H⁺ added on its negative one)", "note": "Its faces have over 11 μC/cm² of uncancelled charge. The gap of the film is closed in r²SCAN+rVV10, so electrons may have moved between its faces or into empty states. Its k-mesh is then too coarse, so its energies and the vacuum's step are unsure, and no band edge is given.", "r²SCAN+rVV10": 252.2, "r²SCAN": 225.4, "PBEsol": 207.3, "LDA": 204.9}, {"member": "3 × (NH2⁻ added on the polarisation's positive face and H⁺ added on its negative one)", "r²SCAN+rVV10": 102.2, "r²SCAN": 82.6, "PBEsol": 73.7, "LDA": 56.6, "one-shot HSE06": 85.6}, {"member": "4 × (NH2⁻ added on the polarisation's positive face and H⁺ added on its negative one)", "note": "Its faces have over 11 μC/cm² of uncancelled charge. The gap of the film is closed in r²SCAN+rVV10, so electrons may have moved between its faces or into empty states. Its k-mesh is then too coarse, so its energies and the vacuum's step are unsure, and no band edge is given.", "r²SCAN+rVV10": 123.9, "r²SCAN": 113.3, "PBEsol": 94.3, "LDA": 58.3}], "agreement": {"margin": 3.0, "all methods": {"on_each_member's_sign": {"agree": 4, "disagree": 0}, "on_each_pair's_order": {"agree": 5, "disagree": 0, "too_close_to_tell": 1}}, "r²SCAN against r²SCAN+rVV10": {"on_each_member's_sign": {"agree": 4, "disagree": 0}, "on_each_pair's_order": {"agree": 6, "disagree": 0}, "mean_difference": -22.5, "mean_absolute_difference_as_percent_of_the_mean_size": 9.9, "mean_absolute_difference_in_changes_between_members_as_percent_of_their_mean_size": 6.6}, "PBEsol against r²SCAN+rVV10": {"on_each_member's_sign": {"agree": 4, "disagree": 0}, "on_each_pair's_order": {"agree": 6, "disagree": 0}, "mean_difference": -40.5, "mean_absolute_difference_as_percent_of_the_mean_size": 17.8, "mean_absolute_difference_in_changes_between_members_as_percent_of_their_mean_size": 9.6}, "LDA against r²SCAN+rVV10": {"on_each_member's_sign": {"agree": 4, "disagree": 0}, "on_each_pair's_order": {"agree": 5, "disagree": 0, "too_close_to_tell": 1}, "mean_difference": -51.2, "mean_absolute_difference_as_percent_of_the_mean_size": 22.5, "mean_absolute_difference_in_changes_between_members_as_percent_of_their_mean_size": 5.5}}}, {"quantity": "the energy of the change from the bare film, against free NH3 at 0 K, in eV for each pair of charges", "methods_and_checks": ["Single points, in VASP unless another code is named, on r²SCAN+rVV10 structures that the learned potential PET-MAD searched, at 0 K with static nuclei. One-shot HSE06 is HSE06's energy and levels on r²SCAN+rVV10's orbitals, without self-consistency. It hasn't been checked against measurements. A search with twice the effort, from another seed, found a lower form, by over 0.02 J/m², in 3 of 34 films with an ending or moved ions that keep their phase. The largest gain was 0.09 J/m², or 8% of their mean surface energy. The records give the forms so found, but a film with no such start may have missed as much."], "members": [{"member": "1 × (NH2⁻ added on the polarisation's positive face and H⁺ added on its negative one)", "note": "A film that we count as having left this phase is 0.28 J/m² lower in r²SCAN+rVV10. Its faces have over 11 μC/cm² of uncancelled charge. The gap of the film is closed in r²SCAN+rVV10, so electrons may have moved between its faces or into empty states. Its k-mesh is then too coarse, so its energies and the vacuum's step are unsure, and no band edge is given. A triplet of the film lies 0.46 eV lower in r²SCAN+rVV10. The values are those without spin. Any faces with which it leaves its phase are passed over, so its faces needn't be those that it has at other thicknesses.", "r²SCAN+rVV10": -5.031, "r²SCAN": -4.897, "PBEsol": -4.595, "LDA": -4.898}, {"member": "2 × (NH2⁻ added on the polarisation's positive face and H⁺ added on its negative one)", "note": "Its faces have over 11 μC/cm² of uncancelled charge. The gap of the film is closed in r²SCAN+rVV10, so electrons may have moved between its faces or into empty states. Its k-mesh is then too coarse, so its energies and the vacuum's step are unsure, and no band edge is given.", "r²SCAN+rVV10": -4.662, "r²SCAN": -4.524, "PBEsol": -4.276, "LDA": -4.608}, {"member": "3 × (NH2⁻ added on the polarisation's positive face and H⁺ added on its negative one)", "r²SCAN+rVV10": -4.308, "r²SCAN": -4.158, "PBEsol": -3.919, "LDA": -4.259}, {"member": "4 × (NH2⁻ added on the polarisation's positive face and H⁺ added on its negative one)", "note": "Its faces have over 11 μC/cm² of uncancelled charge. The gap of the film is closed in r²SCAN+rVV10, so electrons may have moved between its faces or into empty states. Its k-mesh is then too coarse, so its energies and the vacuum's step are unsure, and no band edge is given.", "r²SCAN+rVV10": -3.101, "r²SCAN": -2.934, "PBEsol": -2.816, "LDA": -3.183}], "agreement": {"margin": 0.03, "all methods": {"on_each_member's_sign": {"agree": 4, "disagree": 0}, "on_each_pair's_order": {"agree": 6, "disagree": 0}}, "r²SCAN against r²SCAN+rVV10": {"on_each_member's_sign": {"agree": 4, "disagree": 0}, "on_each_pair's_order": {"agree": 6, "disagree": 0}, "mean_difference": 0.147, "mean_absolute_difference_as_percent_of_the_mean_size": 3.4, "mean_absolute_difference_in_changes_between_members_as_percent_of_their_mean_size": 1.8}, "PBEsol against r²SCAN+rVV10": {"on_each_member's_sign": {"agree": 4, "disagree": 0}, "on_each_pair's_order": {"agree": 6, "disagree": 0}, "mean_difference": 0.374, "mean_absolute_difference_as_percent_of_the_mean_size": 8.7, "mean_absolute_difference_in_changes_between_members_as_percent_of_their_mean_size": 7.4}, "LDA against r²SCAN+rVV10": {"on_each_member's_sign": {"agree": 4, "disagree": 0}, "on_each_pair's_order": {"agree": 6, "disagree": 0}, "mean_difference": 0.0385, "mean_absolute_difference_as_percent_of_the_mean_size": 1.9, "mean_absolute_difference_in_changes_between_members_as_percent_of_their_mean_size": 10.6}}}, {"quantity": "the film's energy over the compound's usual crystal, against free H2O at 0 K, in meV per cation", "methods_and_checks": ["Single points, in VASP unless another code is named, on r²SCAN+rVV10 structures that the learned potential PET-MAD searched, at 0 K with static nuclei. One-shot HSE06 is HSE06's energy and levels on r²SCAN+rVV10's orbitals, without self-consistency. It hasn't been checked against measurements. A search with twice the effort, from another seed, found a lower form, by over 0.02 J/m², in 3 of 34 films with an ending or moved ions that keep their phase. The largest gain was 0.09 J/m², or 8% of their mean surface energy. The records give the forms so found, but a film with no such start may have missed as much."], "members": [{"member": "1 × (OH⁻ added on the polarisation's positive face and H⁺ added on its negative one)", "note": "A film that we count as having left this phase is 0.36 J/m² lower in r²SCAN+rVV10. Its faces have over 11 μC/cm² of uncancelled charge. The gap of the film is closed in r²SCAN+rVV10, so electrons may have moved between its faces or into empty states. Its k-mesh is then too coarse, so its energies and the vacuum's step are unsure, and no band edge is given. A triplet of the film lies 0.46 eV lower in r²SCAN+rVV10. The values are those without spin. Any faces with which it leaves its phase are passed over, so its faces needn't be those that it has at other thicknesses.", "r²SCAN+rVV10": 428.7, "r²SCAN": 394.7, "PBEsol": 372.3, "LDA": 385.4}, {"member": "2 × (OH⁻ added on the polarisation's positive face and H⁺ added on its negative one)", "note": "Its faces have over 11 μC/cm² of uncancelled charge. The gap of the film is closed in r²SCAN+rVV10, so electrons may have moved between its faces or into empty states. Its k-mesh is then too coarse, so its energies and the vacuum's step are unsure, and no band edge is given.", "r²SCAN+rVV10": 220.3, "r²SCAN": 191.8, "PBEsol": 184.2, "LDA": 181.7}, {"member": "3 × (OH⁻ added on the polarisation's positive face and H⁺ added on its negative one)", "r²SCAN+rVV10": 58.0, "r²SCAN": 34.3, "PBEsol": 43.9, "LDA": 29.4, "one-shot HSE06": 53.2}, {"member": "4 × (OH⁻ added on the polarisation's positive face and H⁺ added on its negative one)", "note": "Its faces have over 11 μC/cm² of uncancelled charge. The relaxation of the film didn't fully settle, and a force of 0.02 eV/Å is left. The gap of the film is closed in r²SCAN+rVV10, so electrons may have moved between its faces or into empty states. Its k-mesh is then too coarse, so its energies and the vacuum's step are unsure, and no band edge is given.", "r²SCAN+rVV10": 38.3, "r²SCAN": 22.4, "PBEsol": 35.0, "LDA": 5.8}], "agreement": {"margin": 3.0, "all methods": {"on_each_member's_sign": {"agree": 4, "disagree": 0}, "on_each_pair's_order": {"agree": 6, "disagree": 0}}, "r²SCAN against r²SCAN+rVV10": {"on_each_member's_sign": {"agree": 4, "disagree": 0}, "on_each_pair's_order": {"agree": 6, "disagree": 0}, "mean_difference": -25.5, "mean_absolute_difference_as_percent_of_the_mean_size": 13.7, "mean_absolute_difference_in_changes_between_members_as_percent_of_their_mean_size": 4.4}, "PBEsol against r²SCAN+rVV10": {"on_each_member's_sign": {"agree": 4, "disagree": 0}, "on_each_pair's_order": {"agree": 6, "disagree": 0}, "mean_difference": -27.5, "mean_absolute_difference_as_percent_of_the_mean_size": 14.7, "mean_absolute_difference_in_changes_between_members_as_percent_of_their_mean_size": 13.6}, "LDA against r²SCAN+rVV10": {"on_each_member's_sign": {"agree": 4, "disagree": 0}, "on_each_pair's_order": {"agree": 6, "disagree": 0}, "mean_difference": -35.8, "mean_absolute_difference_as_percent_of_the_mean_size": 19.2, "mean_absolute_difference_in_changes_between_members_as_percent_of_their_mean_size": 3.8}}}, {"quantity": "the energy of the change from the bare film, against free H2O at 0 K, in eV for each pair of charges", "methods_and_checks": ["Single points, in VASP unless another code is named, on r²SCAN+rVV10 structures that the learned potential PET-MAD searched, at 0 K with static nuclei. One-shot HSE06 is HSE06's energy and levels on r²SCAN+rVV10's orbitals, without self-consistency. It hasn't been checked against measurements. A search with twice the effort, from another seed, found a lower form, by over 0.02 J/m², in 3 of 34 films with an ending or moved ions that keep their phase. The largest gain was 0.09 J/m², or 8% of their mean surface energy. The records give the forms so found, but a film with no such start may have missed as much."], "members": [{"member": "1 × (OH⁻ added on the polarisation's positive face and H⁺ added on its negative one)", "note": "A film that we count as having left this phase is 0.36 J/m² lower in r²SCAN+rVV10. Its faces have over 11 μC/cm² of uncancelled charge. The gap of the film is closed in r²SCAN+rVV10, so electrons may have moved between its faces or into empty states. Its k-mesh is then too coarse, so its energies and the vacuum's step are unsure, and no band edge is given. A triplet of the film lies 0.46 eV lower in r²SCAN+rVV10. The values are those without spin. Any faces with which it leaves its phase are passed over, so its faces needn't be those that it has at other thicknesses.", "r²SCAN+rVV10": -5.088, "r²SCAN": -4.984, "PBEsol": -4.591, "LDA": -4.885}, {"member": "2 × (OH⁻ added on the polarisation's positive face and H⁺ added on its negative one)", "note": "Its faces have over 11 μC/cm² of uncancelled charge. The gap of the film is closed in r²SCAN+rVV10, so electrons may have moved between its faces or into empty states. Its k-mesh is then too coarse, so its energies and the vacuum's step are unsure, and no band edge is given.", "r²SCAN+rVV10": -5.045, "r²SCAN": -4.927, "PBEsol": -4.554, "LDA": -4.886}, {"member": "3 × (OH⁻ added on the polarisation's positive face and H⁺ added on its negative one)", "r²SCAN+rVV10": -4.662, "r²SCAN": -4.545, "PBEsol": -4.157, "LDA": -4.476}, {"member": "4 × (OH⁻ added on the polarisation's positive face and H⁺ added on its negative one)", "note": "Its faces have over 11 μC/cm² of uncancelled charge. The relaxation of the film didn't fully settle, and a force of 0.02 eV/Å is left. The gap of the film is closed in r²SCAN+rVV10, so electrons may have moved between its faces or into empty states. Its k-mesh is then too coarse, so its energies and the vacuum's step are unsure, and no band edge is given.", "r²SCAN+rVV10": -3.615, "r²SCAN": -3.48, "PBEsol": -3.172, "LDA": -3.498}], "agreement": {"margin": 0.03, "all methods": {"on_each_member's_sign": {"agree": 4, "disagree": 0}, "on_each_pair's_order": {"agree": 5, "disagree": 0, "too_close_to_tell": 1}}, "r²SCAN against r²SCAN+rVV10": {"on_each_member's_sign": {"agree": 4, "disagree": 0}, "on_each_pair's_order": {"agree": 6, "disagree": 0}, "mean_difference": 0.119, "mean_absolute_difference_as_percent_of_the_mean_size": 2.6, "mean_absolute_difference_in_changes_between_members_as_percent_of_their_mean_size": 2.0}, "PBEsol against r²SCAN+rVV10": {"on_each_member's_sign": {"agree": 4, "disagree": 0}, "on_each_pair's_order": {"agree": 6, "disagree": 0}, "mean_difference": 0.484, "mean_absolute_difference_as_percent_of_the_mean_size": 10.5, "mean_absolute_difference_in_changes_between_members_as_percent_of_their_mean_size": 4.0}, "LDA against r²SCAN+rVV10": {"on_each_member's_sign": {"agree": 4, "disagree": 0}, "on_each_pair's_order": {"agree": 5, "disagree": 0, "too_close_to_tell": 1}, "mean_difference": 0.166, "mean_absolute_difference_as_percent_of_the_mean_size": 3.6, "mean_absolute_difference_in_changes_between_members_as_percent_of_their_mean_size": 5.9}}}]}